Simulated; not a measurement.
{"molecule": "Pt(PF3)", "what": "The cross section and rate for the ionisation of (trifluorophosphine)platinum by electrons, with its polarisability, in the gas", "formula": "F3PPt", "ligands": {"PF3": "trifluorophosphine"}, "about": "Each species is calculated as one molecule in vacuum, in its lowest form found. Molecules are chosen to fill series, and some have never been made.", "series": ["The ions of M(PF3), in the gas", "The ions of PtL (L neutral), in the gas", "The ions of Pt(PF3)ₙ, in the gas"], "method": {"structure": "The lowest form found of the neutral, a singlet, from starts that the learned potential OrbMol-v2 proposed. It was relaxed in ωB97X-D3(BJ), in PySCF.", "cross_section": "The binary-encounter-Bethe (BEB) model of Kim and Rudd (Phys. Rev. A 50, 3954), a formula with no fitted constant, on the binding and kinetic energies of Hartree–Fock orbitals from PySCF 2.15.1. Those are in def2-TZVP. The level with the largest share (99%) of the orbital that ωB97X-D3(BJ)'s ion lacks is moved to ωB97M-V's vertical ionisation energy, as is any that lies above that, and the others keep Hartree–Fock's energies, which are often too deep. The rates depend strongly on those levels, so they're rougher than the peak. It's the total over all the ions that a collision gives, but leaves out excitation followed by autoionisation. Orbitals of like energies are listed together. Atoms beyond Ne have that basis uncontracted, and SBKJC core potentials, after Huo and Kim (Chem. Phys. Lett. 319, 576). Ionisation from those cores is left out.", "on_G₀W₀'s_levels": "The same sum, on ωB97X-D3(BJ)'s orbitals in that basis, with their binding energies from PySCF's G₀W₀ (density-fitted, by analytic continuation), and with no level moved. Each estimates a band of the photoelectron spectrum, without spin–orbit coupling, though beyond about 20 eV a real band often breaks up into satellites. Levels that DFT puts deeper than 40 eV only keep DFT's energies, and are marked so. A level's make-up is Löwdin's, in the free atoms' orbitals.", "dipole_and_polarisability": "ωB97M-V without its VV10 term, in PySCF, with all electrons in x2c-TZVPPall and diffuse functions. The polarisability is the electronic part alone, from the dipole in small static fields."}, "checks_against_measurements": ["On 1 measured peak cross section of a transition metal's compound, BEB on Hartree–Fock's levels is off by 0.30 Å² (2.0%), but that is too few to judge. BEB on G₀W₀'s levels is off by 9.7%.", "The rates, and the cross sections away from the peak, aren't checked.", "On 23 measured first photoelectron bands of transition metals' compounds (mostly closed shells), G₀W₀ is off by a mean of 0.25 eV (2.6%) and at most 0.7 eV, which passes the limit of 5% that was set beforehand. Their deeper levels aren't checked.", "On 16 measured polarisabilities (of hydrides, halides, three metallocenes and OsO4), ωB97M-V is off by a mean of 0.31 Å³ (3.6%), which passes the limit of 6% that was set beforehand, as do its trends. It had no case like this one, so this counts as unchecked."], "doubts": ["Some of these results are doubtful; see the notes after them."], "vertical_ionisation_energy_eV": {"ωB97M-V": 8.84, "PBE0-D3(BJ)": 8.98, "r²SCAN-D4": 9.1, "B2GP-PLYP-D3(BJ)": 9.19, "CCSD(T)": 9.2}, "Hartree–Fock_orbitals_[binding_eV,kinetic_eV,electrons]": [[9.2, 43.6, 2, "moved to the ionisation energy"], [10.4, 61.5, 4], [11.4, 58.1, 4], [15.8, 55.0, 2], [18.1, 91.0, 2], [18.5, 88.5, 4], [19.7, 81.7, 4], [21.1, 66.9, 2], [21.6, 75.0, 4], [25.1, 62.9, 2], [44.5, 104.7, 4], [46.0, 92.5, 2], [69.5, 63.3, 6], [119.3, 48.7, 2], [716.7, 1013.4, 6]], "BEB_cross_section_Å²": {"10 eV": 0.169, "12 eV": 0.783, "15 eV": 2.04, "20 eV": 3.91, "30 eV": 7.21, "50 eV": 10.3, "70 eV": 11.3, "100 eV": 11.6, "200 eV": 9.94, "500 eV": 6.28, "1000 eV": 3.92}, "its_peak": {"eV": 91, "Å²": 11.6}, "BEB_rate_coefficient_for_Maxwellian_electrons_m³_per_s": {"kT = 2 eV": {"value": 3.8e-16, "with_the_methods'_highest_and_lowest_ionisation_energies": [3.4e-16, 3.8e-16]}, "kT = 3 eV": {"value": 2.7e-15, "with_the_methods'_highest_and_lowest_ionisation_energies": [2.5e-15, 2.7e-15]}, "kT = 5 eV": {"value": 1.6e-14, "with_the_methods'_highest_and_lowest_ionisation_energies": [1.5e-14, 1.6e-14]}, "kT = 10 eV": {"value": 7.6e-14, "with_the_methods'_highest_and_lowest_ionisation_energies": [7.4e-14, 7.6e-14]}}, "on_G₀W₀'s_levels": {"G₀W₀_levels_[binding_eV,kinetic_eV,electrons,make-up]": [[8.9, 44.1, 2, "51% Pt 5d, 33% Pt 6s"], [9.0, 60.8, 4, "100% Pt 5d"], [10.4, 58.9, 4, "89% Pt 5d"], [14.5, 62.9, 2, "43% F 2p, 30% Pt 5d"], [15.7, 93.1, 2, "100% F 2p"], [16.2, 88.8, 4, "96% F 2p"], [17.3, 81.9, 4, "98% F 2p"], [18.7, 60.8, 2, "68% F 2p, 20% P 3p"], [19.4, 75.7, 4, "82% F 2p"], [22.6, 62.3, 2, "55% F 2p, 25% P 3s"], [38.2, 105.4, 4, "88% F 2s"], [39.7, 90.0, 2, "75% F 2s"], [62.1, 64.1, 6, "100% Pt 5p", "DFT's"], [107.9, 50.1, 2, "98% Pt 5s", "DFT's"], [674.9, 1012.8, 6, "100% F 1s", "DFT's"]], "BEB_cross_section_Å²": {"10 eV": 0.369, "12 eV": 1.37, "15 eV": 2.85, "20 eV": 5.26, "30 eV": 9.09, "50 eV": 12.4, "70 eV": 13.5, "100 eV": 13.6, "200 eV": 11.5, "500 eV": 7.18, "1000 eV": 4.47}, "its_peak": {"eV": 86, "Å²": 13.7}, "BEB_rate_coefficient_for_Maxwellian_electrons_m³_per_s": {"kT = 2 eV": 6.1e-16, "kT = 3 eV": 4e-15, "kT = 5 eV": 2.1e-14, "kT = 10 eV": 9.7e-14}, "agreement": "Its first level, at 8.89 eV, is 2% below ωB97M-V's vertical ionisation energy without its spin–orbit shift. Its peak is 18% above that on Hartree–Fock's levels, and its rate at kT = 3 eV is 48% above theirs."}, "in_ωB97M-V": {"dipole_moment_D": 2.54, "mean_polarisability_Å³": 8.72}, "atoms_in_ωB97X-D3(BJ)_Å": "Pt 0.000 0.000 0.000; F 2.298 1.819 -1.087; P 1.186 1.672 -0.004; F 0.529 3.076 -0.176; F 2.059 1.994 1.248", "notes_on_the_results": {"doubts": ["ωB97M-V is 0.36 eV from CCSD(T) for the vertical ionisation energy, so the main value is unsure."]}, "run_times": ["ωB97X-D3(BJ) relaxations of a neutral species, with its vibrations, and its single points in four functionals and with spin–orbit coupling, and its ions at that structure, its Hartree–Fock orbitals and its dipole in small fields, in PySCF (5 atoms): 330 s on 8 vCPUs (AMD EPYC).", "ωB97X-D3(BJ) single points of a neutral and its cation, with the neutral's Hartree–Fock orbitals and G0W0 levels, in PySCF (5 atoms): 56 s on 4 vCPUs (AMD EPYC)."]}